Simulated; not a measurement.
{"material": "amorphous SiO₂/largely crystalline HfO₂ with an oxide layer of 50% Ga and 50% Tc", "family": "dipole layers between amorphous silica and largely crystalline hafnia", "design": {"dopant": "Ga", "codopant": "Tc", "share": 50}, "added_cations_1e14_per_cm2": {"Ga": 3.63, "Tc": 3.63}, "method": "Learned potentials made this structure. NEP89 quenched the two films, and PET-MAD relaxed them, and then, with every mass set to 25 u, melted the middle of the stack at 5000 K, held it at 3200 K for 4.5 ps, cooled it to 1400 K in 9 ps and then to 100 K, and relaxed it. r²SCAN at 500 eV (PAW, Γ point, dipole correction) then relaxed it for up to 12 steps, towards 0.12 eV/Å. Atoms tagged 0 stayed where the potentials put them, and those tagged 2 moved as one body. The undoped stacks' and crystalline oxides' values were calculated beforehand in the DFT code, with the same PAW files. A threshold shift is the vacuum step of a blank, which is the same stack with a layer of HfO₂, less this stack's. In trials with Tc alone, no chain of bonds joined the silica to the hafnia in 8 of 11 cells. The shift of such a cell is that of two separate faces with the oxide between them, and not of a bonded gate stack.", "check_against_measurements": "This method missed its check: for six elements, differences between mean shifts were 0.32 V off, where 0.25 was allowed and predicting no change gives 0.44. That supports a large change's direction, and not its size. The other quantities are unchecked. No measured shift was compared for Ga. No measured shift was compared for Tc.", "limits": "There is no silicon channel, gate metal or fixed charge, and the layer was put at the interface by hand. The potentials have no explicit long-range electrostatics. PET-MAD's energies favour large dipoles more than r²SCAN's do, so it probably exaggerates differences between layers. The slab's free faces can set its gap. The melt's height is fixed by an assumed volume for each oxide, which the added thickness mostly repeats.", "note": "This is one small glass. Its step scatters from glass to glass by 0.6 to 1.2 V, depending on the layer, so only the mean of many is a prediction. A state's shares are as the DFT code divides it among the atoms, and another division would give other shares.", "zero_of_the_shifts": "The blank only adds HfO₂ to HfO₂, which should shift nothing, yet its vacuum step lies 0.26 ± 0.05 V from that of the stack with no layer, for an unknown cause. So the zero of these shifts is unsure by about that much, and those from the blank were mostly more negative than the measured ones. This layer's mean shift is negative from the blank and positive from the stack with no layer, so the calculation doesn't show which way it moves a threshold.", "threshold_shift_of_all_cells_V": {"mean": -0.066, "standard_error": 0.079, "cells": 108, "mean_from_the_stack_with_no_layer": 0.228}, "r2SCAN": {"vacuum_step_hafnia_less_silica_eV": -0.999, "slab_gap_eV": 1.064, "highest_filled_state_shares": {"Si": 0.0, "O": 0.94, "Hf": 0.05, "Tc": 0.0, "Ga": 0.0}, "lowest_empty_state_shares": {"Si": 0.01, "O": 0.45, "Hf": 0.01, "Tc": 0.51, "Ga": 0.03}, "threshold_shift_V": 0.147, "largest_force_left_eV_per_angstrom": 0.09, "dopants": {"Ga": {"effective_coordination_number": 4.04, "oxygen_bond_angstrom": 1.866, "share_of_its_oxygens_on_Si": 0.07, "share_of_its_oxygens_on_Hf": 0.67}, "Tc": {"effective_coordination_number": 4.02, "oxygen_bond_angstrom": 1.73, "share_of_its_oxygens_on_Si": 0.06, "share_of_its_oxygens_on_Hf": 0.29}}, "Si_O_Si_bridges": 47, "oxygens_on_one_Si": 2, "O_O_bonds": 0}, "structure_from_the_learned_potentials": {"cell_angstrom": [10.5, 10.5, 31.0], "elements": "Si O Si O O O O O O Si O O O O Si Si O Si O Si O O O O Si O Si Si O O Si O O Si Si Si O O O Si O Si O O O Si Si Si Si O O O O O O O O O O O Si Si O O Si O O Si O O O O O O O Hf Hf O O Hf O O O Hf O O Hf O Hf O O Hf O Hf O O Hf Hf O O Hf O O Hf O O O O Hf Hf Hf O O O O O Hf O Hf O O O O O O O O Hf Hf O O O Hf Hf Hf O O O O O O Hf Hf O O O O Tc O O O Tc O O O O O Ga O Ga O O O O Tc O Ga O O Tc Ga O", "tags": "0001010000110101000111100111100111110110010100100001100100011101111000111121211111212121212121111122121121212222111221222221121112212212122212221111111111111111111111111111", "positions_angstrom": [[9.522, 5.212, 6.668], [1.116, 10.161, 7.879], [8.882, 2.516, 6.661], [1.672, 9.879, 12.145], [2.77, 6.05, 5.836], [8.279, 2.902, 12.603], [8.828, 3.955, 5.884], [6.67, 3.954, 9.234], [2.35, 8.626, 5.954], [1.227, 9.735, 6.289], [0.698, 7.435, 12.87], [9.305, 5.487, 12.754], [7.623, 1.512, 6.394], [4.624, 8.201, 10.409], [9.323, 7.994, 6.608], [3.41, 4.409, 9.404], [2.025, 3.406, 5.573], [4.542, 7.228, 9.119], [2.175, 1.933, 7.624], [2.768, 0.358, 11.414], [8.596, 1.046, 10.743], [0.787, 1.893, 9.766], [2.438, 1.9, 11.791], [5.944, 7.46, 8.3], [6.15, 8.318, 6.92], [4.225, 10.323, 11.901], [9.712, 7.028, 12.35], [9.59, 8.116, 9.661], [2.748, 0.242, 9.788], [8.635, 5.38, 8.036], [1.447, 2.0, 6.167], [8.08, 8.691, 10.102], [6.258, 2.071, 11.157], [7.399, 9.167, 13.316], [9.302, 4.034, 11.989], [1.393, 2.848, 10.964], [1.71, 0.561, 5.446], [4.294, 3.098, 9.734], [6.004, 8.547, 12.734], [3.375, 7.465, 6.404], [9.518, 6.581, 5.826], [7.61, 1.574, 11.918], [7.717, 8.217, 6.5], [4.27, 5.744, 9.735], [3.365, 7.484, 8.029], [2.111, 4.739, 6.549], [1.871, 8.554, 13.063], [8.258, 4.146, 9.011], [6.875, 0.624, 7.56], [3.033, 4.495, 7.845], [9.944, 7.774, 8.114], [4.884, 5.018, 17.785], [0.276, 3.373, 11.999], [5.924, 9.937, 7.012], [8.842, 2.826, 8.259], [10.225, 9.629, 9.932], [4.935, 7.755, 5.949], [0.576, 4.932, 7.048], [10.242, 9.147, 5.92], [9.928, 6.976, 10.723], [8.694, 10.223, 9.866], [5.823, 2.644, 9.696], [5.98, 1.523, 8.553], [8.623, 8.149, 12.857], [4.599, 8.73, 11.939], [8.921, 4.321, 10.45], [7.449, 0.246, 12.836], [1.67, 0.915, 8.776], [10.326, 1.927, 6.289], [8.086, 10.448, 8.406], [2.098, 4.178, 10.332], [3.366, 7.968, 12.71], [8.428, 8.957, 21.699], [7.192, 8.803, 19.552], [1.364, 4.642, 25.55], [1.236, 10.279, 20.39], [8.37, 6.087, 24.02], [6.86, 1.177, 19.709], [10.15, 1.112, 20.125], [10.08, 7.63, 21.443], [10.074, 4.056, 19.84], [1.584, 1.015, 21.905], [6.613, 2.252, 23.544], [9.943, 2.642, 21.42], [1.358, 2.199, 25.487], [8.468, 6.464, 18.267], [3.113, 3.495, 25.126], [1.4, 6.252, 21.85], [6.614, 3.502, 25.13], [4.917, 2.094, 17.79], [4.868, 9.893, 25.546], [3.149, 2.473, 21.476], [10.111, 7.494, 23.529], [3.288, 7.997, 18.226], [8.263, 1.126, 21.884], [6.477, 6.274, 19.892], [8.406, 10.37, 20.179], [3.241, 7.841, 21.47], [6.618, 10.222, 23.733], [8.37, 9.899, 25.544], [6.451, 2.372, 21.395], [3.118, 4.966, 23.734], [7.95, 3.441, 17.983], [6.715, 7.767, 21.405], [10.114, 10.221, 23.722], [6.231, 3.723, 19.813], [3.112, 2.244, 23.538], [3.564, 10.116, 17.419], [4.868, 0.836, 24.024], [10.117, 8.748, 25.112], [1.365, 0.833, 24.011], [10.106, 2.248, 23.532], [1.294, 3.541, 21.625], [2.28, 1.991, 16.897], [10.098, 9.082, 19.704], [8.366, 2.206, 25.496], [4.868, 6.084, 24.023], [5.191, 7.714, 17.764], [3.119, 8.747, 25.116], [6.628, 7.5, 23.538], [3.121, 7.493, 23.534], [3.119, 10.218, 23.726], [4.862, 4.645, 25.554], [0.256, 6.231, 15.623], [0.152, 6.65, 19.714], [1.367, 7.451, 25.482], [4.779, 1.185, 21.848], [1.338, 5.014, 20.165], [8.095, 4.669, 19.496], [8.377, 7.456, 25.494], [6.616, 4.972, 23.74], [6.904, 0.789, 16.493], [8.365, 0.84, 24.018], [1.366, 6.079, 24.016], [4.784, 5.028, 20.281], [4.86, 2.202, 25.5], [8.438, 6.401, 21.813], [4.872, 7.452, 25.492], [8.367, 4.65, 25.551], [10.116, 4.966, 23.73], [4.757, 6.299, 21.887], [6.622, 8.749, 25.122], [10.113, 3.496, 25.122], [1.368, 9.893, 25.537], [9.574, 0.507, 15.436], [7.47, 9.291, 14.934], [3.233, 6.586, 19.7], [8.413, 10.227, 16.337], [1.947, 4.073, 15.176], [3.225, 6.887, 16.269], [8.712, 0.328, 18.024], [0.763, 4.604, 16.229], [9.996, 3.521, 16.182], [1.785, 8.911, 14.638], [1.257, 8.041, 17.547], [1.389, 4.836, 17.842], [1.307, 8.841, 21.76], [1.47, 7.612, 15.787], [4.971, 8.754, 21.448], [7.042, 1.9, 18.011], [2.748, 1.263, 19.558], [2.82, 9.148, 19.76], [4.465, 4.656, 15.139], [6.303, 6.419, 15.804], [3.414, 1.276, 17.893], [9.024, 8.61, 16.891], [9.99, 7.701, 18.307], [3.098, 3.929, 19.906], [8.176, 3.616, 21.355], [4.793, 5.834, 16.277], [6.878, 7.426, 18.389], [4.787, 3.681, 21.809]]}, "structure_after_r2SCAN": {"cell_angstrom": [10.5, 10.5, 31.0], "elements": "Si O Si O O O O O O Si O O O O Si Si O Si O Si O O O O Si O Si Si O O Si O O Si Si Si O O O Si O Si O O O Si Si Si Si O O O O O O O O O O O Si Si O O Si O O Si O O O O O O O Hf Hf O O Hf O O O Hf O O Hf O Hf O O Hf O Hf O O Hf Hf O O Hf O O Hf O O O O Hf Hf Hf O O O O O Hf O Hf O O O O O O O O Hf Hf O O O Hf Hf Hf O O O O O O Hf Hf O O O O Tc O O O Tc O O O O O Ga O Ga O O O O Tc O Ga O O Tc Ga O", "tags": "0001010000110101000111100111100111110110010100100001100100011101111000111121211111212121212121111122121121212222111221222221121112212212122212221111111111111111111111111111", "positions_angstrom": [[9.522, 5.212, 6.668], [1.116, 10.161, 7.879], [8.882, 2.516, 6.661], [1.686, 9.851, 12.152], [2.77, 6.05, 5.836], [8.286, 2.875, 12.603], [8.828, 3.955, 5.884], [6.67, 3.954, 9.234], [2.35, 8.626, 5.954], [1.227, 9.735, 6.289], [0.721, 7.392, 12.842], [9.31, 5.466, 12.741], [7.623, 1.512, 6.394], [4.613, 8.224, 10.383], [9.323, 7.994, 6.608], [3.408, 4.409, 9.406], [2.025, 3.406, 5.573], [4.542, 7.228, 9.119], [2.175, 1.933, 7.624], [2.77, 0.345, 11.421], [8.593, 1.02, 10.747], [0.785, 1.884, 9.771], [2.435, 1.885, 11.8], [5.944, 7.46, 8.3], [6.15, 8.318, 6.92], [4.227, 10.312, 11.91], [9.733, 6.996, 12.324], [9.598, 8.105, 9.661], [2.751, 0.247, 9.792], [8.635, 5.38, 8.036], [1.447, 2.0, 6.167], [8.087, 8.675, 10.089], [6.265, 2.056, 11.153], [7.412, 9.123, 13.265], [9.303, 4.009, 11.985], [1.399, 2.836, 10.968], [1.71, 0.561, 5.446], [4.298, 3.102, 9.735], [6.021, 8.517, 12.675], [3.375, 7.465, 6.404], [9.518, 6.581, 5.826], [7.611, 1.551, 11.921], [7.717, 8.217, 6.5], [4.259, 5.75, 9.742], [3.365, 7.484, 8.029], [2.111, 4.739, 6.549], [1.892, 8.515, 13.052], [8.258, 4.146, 9.011], [6.875, 0.624, 7.56], [3.033, 4.495, 7.845], [9.944, 7.774, 8.114], [4.875, 4.7, 17.625], [0.277, 3.355, 12.001], [5.924, 9.937, 7.012], [8.842, 2.826, 8.259], [10.231, 9.618, 9.936], [4.935, 7.755, 5.949], [0.576, 4.932, 7.048], [10.242, 9.147, 5.92], [9.952, 6.951, 10.699], [8.702, 10.208, 9.858], [5.826, 2.643, 9.697], [5.98, 1.523, 8.553], [8.654, 8.133, 12.804], [4.602, 8.72, 11.92], [8.922, 4.301, 10.45], [7.454, 0.218, 12.84], [1.67, 0.915, 8.776], [10.326, 1.927, 6.289], [8.086, 10.448, 8.406], [2.097, 4.167, 10.333], [3.383, 7.938, 12.684], [8.411, 8.602, 21.571], [7.119, 8.529, 19.429], [1.336, 4.273, 25.418], [1.223, 9.928, 20.26], [8.342, 5.718, 23.888], [6.889, 0.896, 19.557], [10.142, 0.775, 20.03], [10.06, 7.279, 21.308], [10.053, 3.747, 19.778], [1.599, 0.649, 21.759], [6.584, 1.883, 23.412], [9.93, 2.306, 21.312], [1.33, 1.83, 25.355], [8.467, 6.229, 18.179], [3.085, 3.126, 24.994], [1.377, 5.898, 21.724], [6.586, 3.132, 24.998], [4.909, 1.797, 17.685], [4.839, 9.524, 25.414], [3.138, 2.129, 21.358], [10.083, 7.125, 23.397], [3.288, 7.684, 18.12], [8.227, 0.769, 21.756], [6.437, 5.975, 19.774], [8.387, 10.048, 20.062], [3.222, 7.497, 21.355], [6.589, 9.852, 23.601], [8.342, 9.53, 25.412], [6.434, 2.037, 21.277], [3.089, 4.596, 23.602], [8.004, 3.244, 17.922], [6.687, 7.451, 21.294], [10.086, 9.852, 23.59], [6.238, 3.42, 19.702], [3.084, 1.875, 23.406], [3.645, 9.776, 17.288], [4.84, 0.467, 23.892], [10.089, 8.379, 24.98], [1.337, 0.464, 23.879], [10.078, 1.879, 23.4], [1.288, 3.19, 21.512], [2.354, 1.601, 16.641], [10.066, 8.753, 19.576], [8.338, 1.837, 25.364], [4.84, 5.715, 23.891], [5.184, 7.357, 17.608], [3.091, 8.378, 24.984], [6.6, 7.131, 23.406], [3.093, 7.124, 23.402], [3.091, 9.848, 23.594], [4.833, 4.276, 25.422], [0.319, 5.994, 15.466], [0.171, 6.322, 19.573], [1.339, 7.082, 25.35], [4.758, 0.838, 21.691], [1.322, 4.669, 20.053], [8.095, 4.423, 19.491], [8.349, 7.087, 25.362], [6.588, 4.603, 23.608], [7.017, 0.642, 16.419], [8.337, 0.471, 23.886], [1.338, 5.71, 23.884], [4.757, 4.688, 20.148], [4.832, 1.833, 25.368], [8.42, 6.025, 21.614], [4.844, 7.083, 25.36], [8.338, 4.281, 25.419], [10.088, 4.597, 23.598], [4.713, 5.946, 21.755], [6.594, 8.38, 24.99], [10.085, 3.127, 24.99], [1.34, 9.524, 25.405], [9.634, 0.279, 15.333], [7.454, 9.147, 14.89], [3.223, 6.263, 19.567], [8.486, 10.008, 16.259], [1.885, 3.707, 15.023], [3.236, 6.635, 16.138], [8.813, 0.048, 17.932], [0.714, 4.329, 16.04], [9.866, 3.355, 15.931], [1.817, 8.798, 14.642], [1.28, 7.748, 17.459], [1.319, 4.458, 17.669], [1.277, 8.489, 21.617], [1.502, 7.398, 15.675], [4.947, 8.414, 21.364], [7.051, 1.74, 17.924], [2.695, 0.942, 19.332], [2.849, 8.839, 19.654], [4.394, 4.444, 14.963], [6.316, 6.11, 15.653], [3.435, 0.932, 17.717], [9.149, 8.389, 16.725], [9.999, 7.396, 18.18], [3.078, 3.585, 19.771], [8.153, 3.277, 21.28], [4.8, 5.561, 16.136], [6.854, 7.126, 18.286], [4.768, 3.339, 21.676]]}, "run_times": ["melt and quench of 2 cells with the learned potential PET-MAD, 64 runs (172 atoms): 3,094 to 6,171 s each on 4 vCPUs (AMD EPYC, Intel Xeon).", "r²SCAN relaxation, 128 runs (172 atoms): 133 to 1,219 s each on 16 vCPUs (AMD EPYC, Intel Xeon).", "HSE06 single point, 4 runs (172 atoms): 680 to 1,584 s each on 16 vCPUs (AMD EPYC, Intel Xeon)."]}